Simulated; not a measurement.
{"property": "XPS core-level shifts at a defect", "host": "β-Si₃N₄", "formula": "Si3N4", "space_group": "P6_3/m", "defect": "an interstitial Pt", "symbol": "Pt_i(0)", "charge": 0, "series": ["Core-level shifts of Pt in β-Si₃N₄", "Core-level shifts of the host's atoms around an interstitial guest in β-Si₃N₄"], "method": "Every value is calculated by DFT, and not measured, in the plane-wave PAW program VASP 6.6.1. The cell has 168 sites, on a lattice from r²SCAN in our DFT code, with one mean-value k-point, a cutoff of 410 eV and the PAW files N, Pt and Si_GW. The start is the lowest state of this charge in an earlier search of many sites, shapes and spins, in r²SCAN and HSE06. Its relaxation is in the meta-GGA r²SCAN, as a closed shell. That state's bonds, charges and core levels are used to choose at most three atoms, within 5.5 Å of the defect. On that structure, r²SCAN, the screened hybrid HSE06 and the GGA PBEsol give each one's binding energy as the difference of two total energies (ΔSCF), without and with a whole core hole. Its electron leaves the cell, the valence electrons relax, and the atoms and the other core electrons are held. The hole has no spin, and there is no spin–orbit coupling. Such an energy holds a constant of the PAW file, so only its shift is given, from a reference in the same supercell. Our own code aligns each cell with the perfect one by its far atoms' core levels, and takes out the potential of a charged defect's images, as Kumagai and Oba's point charges (Phys. Rev. B 89, 195205) in the crystal's calculated static permittivity. Bader charges are from critic2, with the smooth valence density summed in the whole density's basins, so they can differ from all-electron ones. The warm-ups start from neutral atoms' density, which in a charged cell draws a harmless warning from VASP's mixer (BRMIX).", "definitions": "A positive shift is to a higher binding energy. It's that between two peaks of one sample, with one Fermi level, in the limit of few defects. A defect that moves the Fermi level also moves all the peaks together, which isn't counted. A charged defect's own potential is counted, with no screening by free carriers or by a nearby defect of the other sign. The initial-state part is from the Kohn–Sham core level in the ground state, and the screening part is the rest, which is negative where the electrons screen the hole better than at the reference. The final state is the one that an SCF with a closed shell reached, and there are no satellites, widths or intensities. Few atoms lie beside a dilute defect, so a shift doesn't show that its peak could be seen. A small v is a vacancy.", "lab_check": "This method missed its lab check, whose mark was a mean miss of 25%. On 36 shifts of a host's atom with one or two known bonds changed, r²SCAN's mean miss was 0.63 eV, or 56% of the measured shifts' mean size (59% in HSE06 and 52% in PBEsol). Of the 34 that were measured at 0.3 eV or more, it gave 33 the right sign and 1 almost no shift, but it gave the smaller shift of Si–H in silicon the wrong sign. All are lines of O, C, Si, Ge or As, so no metal's line was checked, and none was measured at a lone defect in a bulk crystal. They are of the same bond at a surface, at an interface or in a film, where its strain, screening and charge differ. Our shift was too large in 13 of the 14 where our defect was charged (mostly O–H), and too small in 15 of the 22 where it was neutral. On 6 shifts between two forms of a guest, mostly in heavily doped or implanted samples, r²SCAN's mean miss was 2.55 eV (89%), with every sign right. Most of that miss is from two shifts in SiO₂ between forms of opposite charge, which it made about 2.5 times too large.", "known_error": "In our tests in r²SCAN, a cell about twice as large moved 35 shifts at 16 charged defects by a mean 0.02 eV (1.5% of their mean size) and at most 0.08, and 12 shifts at 6 neutral ones by a mean 0.04 eV (6%) and at most 0.15, at a deep defect in silicon. A cutoff of 600 eV with harder PAW files for the light elements moved 20 shifts by a mean 0.01 eV (0.7%). Like atoms' core levels in the perfect cells differ by up to 0.04 eV, and mostly by under 0.01, so a shift of under 0.1 eV means little. Searching 47 defects again, with three times the random moves, found a state that was over 0.1 eV lower at 5 of their 154 stable charges (3%), all in oxides.", "notes": ["A list of an atom's neighbours stops at twelve or fourteen, and may skip mere contacts, so more atoms can lie within its range of lengths.", "In our tests on a few gas molecules, the frozen core of this PAW file for Si made Si 2p shifts about 10% larger than all-electron ΔSCF's in PySCF with bonds to F or Cl, and about 20% with bonds to O."], "lines": [{"line": "Pt 4f", "atom": "Pt1", "which": "the defect's own Pt", "neighbours_in_r²SCAN": "9 N at 2.37 to 2.92 Å and 5 Si at 2.67 to 3.06 Å", "Bader_charge_in_r²SCAN_e": -0.19, "against": "the line of Pt_Si(0) in the same crystal", "note": "With the hole in the reference the lowest empty level lies only 0.17 eV in PBEsol above the highest filled one, at this k-point. So some charge may have fallen towards that hole, or another final state may lie close by, and this shift is less sure.", "shift_eV": {"r²SCAN": -4.33, "HSE06": -4.9, "PBEsol": -3.83}, "agreement_between_methods": "The three methods agree on the sign. They span 1.07 eV, or 25% of their mean size.", "parts_in_r²SCAN_eV": {"initial_state": -4.94, "screening": 0.61}, "alignment_and_images_included_in_r²SCAN_eV": 0.1, "reference_sites_in_r²SCAN": [{"neighbours": "5 N at 1.88 to 2.45 Å", "Bader_charge_e": 1.0}]}, {"line": "N 1s", "atom": "N2", "which": "of the N at and around the defect, the one with the largest initial-state shift, which is on or near a site of its own, 2.4 Å from the nearest part of the defect", "neighbours_in_r²SCAN": "3 Si at 1.76 to 1.77 Å and 1 Pt at 2.37 Å", "Bader_charge_in_r²SCAN_e": -2.23, "against": "the line of N on the same kind of site in the perfect crystal", "shift_eV": {"r²SCAN": 0.34, "HSE06": 0.38, "PBEsol": 0.37}, "shift_from_the_mean_line_of_all_its_sites_eV": {"r²SCAN": 0.44, "HSE06": 0.48, "PBEsol": 0.46}, "agreement_between_methods": "The three methods agree on the sign. They span 0.04 eV, or 11% of their mean size.", "parts_in_r²SCAN_eV": {"initial_state": 0.77, "screening": -0.43}, "alignment_and_images_included_in_r²SCAN_eV": 0.14, "reference_sites_in_r²SCAN": [{"is_this_atom's": true, "share": 0.75, "neighbours": "3 Si at 1.73 to 1.74 Å", "Bader_charge_e": -2.31, "shift_from_the_mean_eV": 0.1}, {"share": 0.25, "neighbours": "3 Si at 1.73 Å", "Bader_charge_e": -2.31, "shift_from_the_mean_eV": -0.3}]}, {"line": "Si 2p", "atom": "Si7", "which": "of the Si at and around the defect, the one with the largest initial-state shift, which is on or near a site of its own, 2.7 Å from the nearest part of the defect", "neighbours_in_r²SCAN": "4 N at 1.74 to 1.77 Å", "Bader_charge_in_r²SCAN_e": 3.05, "against": "the line of Si in the perfect crystal", "shift_eV": {"r²SCAN": 0.04, "HSE06": 0.07, "PBEsol": 0.04}, "agreement_between_methods": "The three methods agree that it's within 0.1 eV of zero. They span 0.03 eV.", "parts_in_r²SCAN_eV": {"initial_state": 0.18, "screening": -0.14}, "alignment_and_images_included_in_r²SCAN_eV": 0.14, "reference_sites_in_r²SCAN": [{"neighbours": "4 N at 1.73 to 1.74 Å", "Bader_charge_e": 3.08}]}], "structure_in_r²SCAN": {"shape": "One Pt lies between the sites, with 9 N at 2.37 to 2.92 Å and 3 Si at 2.67 to 2.68 Å.", "largest_force_eV_per_Å": 0.02, "triplet_above_the_closed_shell_at_this_structure_and_k_point_eV": 2.33, "nearest_and_most_shifted_atoms": {"columns": "atom, x, y and z (Å from the defect's middle), Bader charge (e), and initial-state shift (eV; N 1s, Pt 4f and Si 2p) from its own site in the perfect crystal, or for one of the defect's own atoms from its reference", "rows": ["Pt1 0.000 0.000 0.000 -0.19 -4.94", "N2 1.367 1.939 0.000 -2.23 +0.77", "N3 -2.368 0.211 -0.001 -2.24 +0.76", "N4 0.996 -2.161 -0.001 -2.24 +0.75", "Si5 -0.249 2.659 -0.001 +3.05 +0.18", "Si6 2.427 -1.121 -0.001 +3.05 +0.18", "Si7 -2.186 -1.548 -0.001 +3.05 +0.18", "N8 2.497 -0.205 1.484 -2.30 +0.04", "N9 -1.077 2.262 1.484 -2.30 +0.03", "N10 -1.077 2.262 -1.485 -2.30 +0.03", "N11 2.497 -0.205 -1.485 -2.30 +0.04", "N12 -1.425 -2.064 1.483 -2.30 +0.04", "N13 -1.425 -2.065 -1.485 -2.30 +0.04", "Si14 2.218 1.507 1.475 +3.08 +0.15", "Si15 2.218 1.507 -1.476 +3.08 +0.15", "Si16 -2.420 1.164 1.475 +3.08 +0.15", "Si17 0.196 -2.681 1.475 +3.08 +0.15"]}, "references": {"Pt_Si(0)": "One Pt lies 0.42 Å from a 4-fold site of Si, with 5 N at 1.88 to 2.45 Å."}, "primitive_cell_Å": ["0.0000 0.0000 -2.9061", "3.8027 -6.5865 0.0000", "-7.6055 0.0000 0.0000"], "supercell_matrix": [[0, 2, 1], [0, 1, -1], [-4, -1, 0]], "nearest_image_Å": 13.2}, "run_times": ["r²SCAN relaxation in VASP, with core levels and a triplet's single point, 2 runs (168 to 169 atoms): 573 to 637 s each on 16 vCPUs (AMD EPYC, Intel Xeon).", "r²SCAN relaxation of the perfect cell in VASP, with core levels and Bader charges (168 atoms): 447 s on 16 vCPUs (AMD EPYC).", "r²SCAN single points without a core hole and with each, in VASP, from a semilocal warm-up, 4 runs (168 to 169 atoms): 382 to 1,381 s each on 16 vCPUs (AMD EPYC).", "HSE06 single point without a core hole, in VASP, from a semilocal warm-up, 3 runs (168 to 169 atoms): 684 to 986 s each on 16 vCPUs (AMD EPYC, Intel Xeon).", "HSE06 single point with a core hole, in VASP, from a semilocal warm-up, 7 runs (168 to 169 atoms): 718 to 928 s each on 16 vCPUs (AMD EPYC, Intel Xeon).", "PBEsol single points without a core hole and with each, in VASP, from a semilocal warm-up, 4 runs (168 to 169 atoms): 148 to 478 s each on 16 vCPUs (AMD EPYC, Intel Xeon).", "PBEsol single point without a core hole, in VASP, from a semilocal warm-up (168 atoms): 168 s on 16 vCPUs (AMD EPYC).", "r²SCAN single point in VASP, and its Bader charges in critic2, 3 runs (168 to 169 atoms): 214 to 265 s each on 16 vCPUs (AMD EPYC)."]}